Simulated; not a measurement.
{"formula": "Ba2Ag2AsP", "space_group": "P-6m2", "property": "Raman spectrum", "method": {"name": "harmonic modes at Γ, from force constants by displacements in r²SCAN+rVV10, and Born charges and Raman tensors by perturbation theory in r²SCAN, with Placzek's formula for a powder's areas at 532 nm and 300 K, off resonance", "program": "The DFT code, with our own scripts for the modes, their symmetries and their areas", "known_error": "In our tests on 40 insulators, half of 110 measured Raman lines were met within 1.4%, and nine in ten within 7%."}, "notes": ["Strongest means of largest area. Widths aren't calculated, and a narrow line may stand taller.", "Only a few kinds of bond are examined in naming a mode's motion, so it may also stretch others.", "Stability away from Γ wasn't calculated."], "caution": "Some of these results are doubtful; see the notes after them.", "structure": {"cell": {"a": 4.548, "c": 8.881}, "sites": [["Ba", "2g", 0, 0, 0.2468], ["Ag", "1c", "1/3", "2/3", 0], ["Ag", "1f", "2/3", "1/3", 0.5], ["As", "1d", "1/3", "2/3", 0.5], ["P", "1e", "2/3", "1/3", 0]], "relaxed_in": "r²SCAN+rVV10", "starting_structure": "a calculated one from the Open Quantum Materials Database"}, "values": {"lines_allowed_by_symmetry": 6, "strongest_line_cm-1": null, "strongest_line_percent_of_area": null, "strongest_line_efficiency_1e-9_per_cm_per_sr": null, "total_efficiency_1e-9_per_cm_per_sr": null, "lines": [{"frequency_cm-1": 71, "symmetry": "E″", "area_percent_of_strongest": null, "kinetic_energy_and_motion": "Ba 100%"}, {"frequency_cm-1": 71, "symmetry": "E′", "area_percent_of_strongest": null, "kinetic_energy_and_motion": "Ag 78%, As 16%"}, {"frequency_cm-1": 97, "symmetry": "E′", "area_percent_of_strongest": null, "kinetic_energy_and_motion": "Ba 52%, Ag 42%"}, {"frequency_cm-1": 129, "symmetry": "A1′", "area_percent_of_strongest": null, "kinetic_energy_and_motion": "Ba 100%"}, {"frequency_cm-1": 175, "symmetry": "E′", "area_percent_of_strongest": null, "kinetic_energy_and_motion": "As 65%, Ag 33%; stretches Ag–As"}, {"frequency_cm-1": 203, "symmetry": "E′", "area_percent_of_strongest": null, "kinetic_energy_and_motion": "P 87%; stretches Ag–P"}], "optical_modes_by_where_symmetry_allows_them": {"Raman": "A1′ + E″", "infrared": "4A2″", "Raman and infrared": "4E′"}, "mean_electronic_permittivity": 11.57}, "ground_state": {"method": "r²SCAN+rVV10", "program": "dft", "energy_above_hull_meV_per_atom": 4, "magnetic_order": "none"}, "notes_on_the_results": {"notes": ["In r²SCAN+rVV10 the least direct gap is only 0.58 eV, under our limit of 0.7 eV, below which a response of third order depends strongly on the gap, and may not be converged. So the lines' areas are unsettled, and nothing that rests on them counts as a value.", "By the unsettled areas, the line of largest area, at 175 cm⁻¹ and of symmetry E′, has an efficiency of 5157 × 10⁻⁹ per cm and steradian, and 49% of the area of all the transverse lines. Together, they have 10451 × 10⁻⁹ per cm and steradian.", "For the three strongest lines by the unsettled areas, the sites with at least 15% of the kinetic energy are: As (65%) and Ag2 (33%) in the E′ line at 175 cm⁻¹; P (87%) in the E′ line at 203 cm⁻¹; Ba (100%) in the A1′ line at 129 cm⁻¹. An element's sites are numbered in the structure's order.", "With a least direct gap of only 0.58 eV in r²SCAN+rVV10, the Raman strengths are rough, and in our test a gap of 1.2 eV gave ZnO the wrong strongest line. They grow fast as a gap narrows, so any error in the gap shows in them, and a laser of 2.33 eV that is near the real gap, or above it, gives other strengths, by resonance.", "Polar modes are given at their transverse frequencies, with only the Raman area that is scattered within about 15 cm⁻¹ of those. Their longitudinal and oblique waves scatter at other frequencies, up to 231 cm⁻¹, and are left out of the lines, the total and the shares.", "The remaining notes are on the crystal's structure and ground state.", "In r²SCAN+rVV10, a gap as narrow as this crystal's is often half the real one, or less."]}, "run_times": {"this_property": ["r²SCAN+rVV10 finite-difference Γ-point phonons with their ground state (6 atoms, 320 k-points): 46 s on 16 vCPUs (AMD EPYC).", "r²SCAN DFPT permittivity and Born charges with their ground state (6 atoms, 320 k-points, further k-points of its own for the field's response): 43 s on 16 vCPUs (AMD EPYC).", "r²SCAN DFPT Raman tensors and χ⁽²⁾ with their ground state (6 atoms, 75 k-points, 405-point k-mesh for the density and further k-points of its own for the field's response): 6.6 min on 16 vCPUs (AMD EPYC).", "Together these used 2.2 vCPU-hours."]}}